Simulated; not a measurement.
{"formula": "Dy3TaO7", "space_group": "C222_1", "property": "Bader charges", "method": {"name": "r²SCAN, with Bader's analysis of the density", "program": "our DFT code", "known_error": "In our tests on ten compounds of lanthanides with 4f in the core, our DFT code's charge on the lanthanide was 0.03 to 0.08 e higher than VASP's, and no other element's differed by more."}, "notes": ["Sites are numbered by element in the order of the structure's list, and are given only where an element's atoms differ by 0.05 e or more.", "A Bader charge is not an oxidation state: in a salt it's usually smaller, and in an alloy it also counts how the atoms share the space.", "Our own script averages the atoms' charges, and gives any maximum of the density on a bond between two like atoms of a non-metal or metalloid to those atoms.", "The values leave out spin–orbit coupling.", "The remaining notes are on the crystal's structure and ground state.", "Dy is calculated as trivalent, with its 4f electrons held in the core, so their moment and levels are left out. Its PAW file is pslibrary's, regenerated with an added f projector that was set by agreement with VASP.", "The gap in r²SCAN is usually too narrow, but the 4f levels that are left out, above all Pr's and Tb's, can really lie inside a wide gap, and make the real one narrower still.", "The ground state's values with spin–orbit coupling are our DFT code's without it, plus the changes that VASP finds in r²SCAN, since our DFT code can't add it with our PAW files that hold 4f electrons in the core."], "values": {"mean_charges_e": {"Dy": 2.21, "Ta": 3.04, "O": -1.38}, "charges_of_unlike_sites_e": {"O1": -1.45, "O2": -1.36, "O3": -1.42, "O4": -1.34, "O5": -1.38}, "mean_basin_volumes_Å3": {"Dy": 13.5, "Ta": 8.9, "O": 13.8}}, "structure": {"cell": {"a": 7.511, "b": 10.474, "c": 7.414}, "sites": [["Dy", "4a", 0.0349, 0, 0], ["Dy", "8c", 0.2322, 0.2681, 0.7589], ["Ta", "4a", 0.5019, 0, 0], ["O", "4b", 0, 0.1292, 0.25], ["O", "4b", 0, 0.5685, 0.25], ["O", "4b", 0, 0.861, 0.25], ["O", "8c", 0.1791, 0.3714, 0.0441], ["O", "8c", 0.2054, 0.3773, 0.4759]], "relaxed_in": "r²SCAN", "starting_structure": "a calculated one from the Materials Project"}, "ground_state": {"method": "r²SCAN", "program": "our DFT code", "energy_above_hull_meV_per_atom": 0, "magnetic_order_without_4f_moments": "none"}, "run_times": {"this_property": ["Our DFT code, r²SCAN single point with Bader charges (22 atoms, 128 k-points): 64 s on 4 vCPUs (AMD EPYC)."]}}